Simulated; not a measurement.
{"formula": "Ba2In2Se5", "space_group": "Pbca", "property": "relaxed structure and ground state", "method": {"name": "revPBE", "program": "dft", "in_general": "The crystal is relaxed with density functional theory in a plane-wave PAW code, using revPBE, a GGA functional, with spin. DFT starts from a learned potential's guess (PET-MAD or PET-OMat) where that lies near the starting structure, and from the starting structure too where the guess goes far. A few collinear magnetic orders are tried wherever a moment survives, and the relaxation keeps the starting symmetry unless such an order lowers it. All this is at 0 K, for perfectly ordered crystals, without zero-point energy, spin–orbit coupling, a Hubbard U or long-range dispersion forces."}, "structure": {"cell": {"a": 12.666, "b": 14.09, "c": 13.61}, "sites": [["Ba", "8c", -0.0023, 0.1961, 0.0231], ["Ba", "8c", 0.2532, 0.6873, 0.7488], ["In", "8c", 0.0579, 0.5514, 0.2034], ["In", "8c", 0.224, 0.0313, 0.4667], ["Se", "8c", 0.0073, 0.7274, 0.2257], ["Se", "8c", 0.0716, 0.5682, 0.8857], ["Se", "8c", 0.0926, 0.0232, 0.8831], ["Se", "8c", 0.2437, 0.0366, 0.1452], ["Se", "8c", 0.2369, 0.2141, 0.49]], "relaxed_in": "revPBE", "starting_structure": "a measured one from the Crystallography Open Database", "before_relaxation": {"space_group": "Pbca", "cell": {"a": 12.225, "b": 13.657, "c": 13.182}, "sites": [["Ba", "8c", 0.0049, 0.1926, 0.0299], ["Ba", "8c", 0.2496, 0.6904, 0.744], ["In", "8c", 0.0602, 0.5511, 0.1957], ["In", "8c", 0.2281, 0.0267, 0.4651], ["Se", "8c", 0.0022, 0.7264, 0.2174], ["Se", "8c", 0.0675, 0.5734, 0.8928], ["Se", "8c", 0.0906, 0.0261, 0.876], ["Se", "8c", 0.2334, 0.0431, 0.1449], ["Se", "8c", 0.2403, 0.2113, 0.4874]]}}, "values": {"volume_Å3_per_atom": 33.74, "density_g_per_cm3": 4.92, "formation_energy_eV_per_atom": -1.242, "band_gap_eV": 1.45, "least_direct_gap_eV": 1.45, "magnetic_order": "none"}, "measured": ["Measured at an unlisted temperature: a = 12.225 Å, b = 13.657 Å and c = 13.182 Å (Eisenmann and Hofmann, Zeitschrift für anorganische und allgemeine Chemie 580, 151, 1990; COD 1539701). The relaxed volume is 10.4% larger. In the measured cell, the relaxed fractional coordinates put every atom within 0.16 Å of its measured place."], "notes_on_the_results": {"notes": ["Relaxed Ba₂In₂Se₅: space group Pbca, 72 atoms in the primitive cell, 33.74 Å³ per atom, 4.92 g/cm³", "Neighbours: Ba1 has 8 Se (7 at 3.31 to 3.65 and 1 at 4.19 Å) and 1 In at 4.17 Å. Ba2 has 8 Se (7 at 3.35 to 3.57 and 1 at 4.14 Å) [1 more Se at 4.74 Å]. In1 and In2 have 4 Se at 2.58 to 2.70 Å [InSe₄ tetrahedron, angles 95 to 129°]. Se1 and Se5 have 1 In at 2.58 to 2.60 Å and 4 Ba at 3.31 to 3.57 Å. Se2 has 2 In at 2.63 and 2.65 Å (108° apart) and 2 Ba at 3.40 and 3.65 Å. Se3 has 2 In at 2.70 Å (114° apart) and 3 Ba (1 at 3.32, 1 at 3.53 and 1 at 3.54 Å). Se4 has 2 In at 2.64 Å (99° apart) and 3 Ba (1 at 3.46, 1 at 4.14 and 1 at 4.19 Å).", "Formation energy: −1.242 eV per atom, from bcc Ba (space group Im-3m), tetragonal In (space group I4/mmm) and trigonal Se (space group P3_121).", "Magnetism: no moments survive from a start with parallel spins.", "Band gap (revPBE): 1.45 eV, direct, at Γ."]}, "run_times": {"this_calculation": ["The learned potential PET-MAD, first guess at the structure, which DFT may not use (72 atoms): 16 s on 4 vCPUs (Intel Xeon).", "revPBE single point, 2 runs (72 atoms): 62 s (4 k-points, spin-polarised) and 3.6 min (3×3×3 k-mesh) on 16 vCPUs.", "revPBE relaxation (72 atoms, 4 k-points, 7 steps): 84 s on 16 vCPUs (AMD EPYC).", "revPBE single point with band energies, 2 runs (72 atoms, 4 k-points): 47 s (bands at 7 k-points) and 2.8 min (bands at 48 k-points) on 16 vCPUs (AMD EPYC).", "Together these used 2.6 vCPU-hours."]}}